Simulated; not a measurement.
{"formula": "Ta3S5", "space_group": "P1", "property": "electric field gradients and quadrupole couplings", "method": {"name": "r²SCAN", "program": "dft", "known_error": "In our tests on 74 crystals, 83 quadrupole couplings of various elements lay typically 10% from the measured ones, and within 25% four times in five, though small ones can be far off."}, "notes": ["The gradients are for atoms at rest. Vzz is the tensor's principal value of largest size. A coupling is the size of eQVzz/h, for the isotope's tabulated quadrupole moment Q (Stone, IAEA, INDC(NDS)-0833, 2021). A site's number counts its element's sites in the structure's order.", "Spin–orbit coupling is left out, which can move the gradients at and beside Ta. In our tests it moved some heavy elements' by next to nothing, and Bi's in Bi₂Se₃ by over half."], "caution": "Some of these results are doubtful; see the notes after them.", "structure": {"cell": {"a": 5.796, "b": 7.132, "c": 7.892, "alpha": 108.35, "beta": 97.2, "gamma": 105.59}, "sites": [["Ta", "1a", 0, 0, 0], ["Ta", "1a", 0.0738, 0.3142, 0.7801], ["Ta", "1a", 0.1975, 0.3949, 0.3997], ["Ta", "1a", 0.4051, 0.7927, 0.7963], ["Ta", "1a", 0.5999, 0.1948, 0.1924], ["Ta", "1a", 0.8027, 0.5905, 0.5953], ["S", "1a", 0.0356, 0.6508, 0.9099], ["S", "1a", 0.1033, 0.9507, 0.6906], ["S", "1a", 0.2348, 0.0425, 0.2973], ["S", "1a", 0.3031, 0.3566, 0.093], ["S", "1a", 0.4509, 0.4371, 0.7017], ["S", "1a", 0.5007, 0.7469, 0.4939], ["S", "1a", 0.6342, 0.8428, 0.0991], ["S", "1a", 0.7022, 0.1538, 0.8893], ["S", "1a", 0.8193, 0.2231, 0.4875], ["S", "1a", 0.903, 0.5516, 0.2956]], "relaxed_in": "r²SCAN", "starting_structure": "a guess, made by putting other elements into another crystal's structure, and relaxing or resizing it with learned potentials"}, "values": {"sites": {"Ta1": {"Vzz_1e21_V_per_m2": -11.7, "asymmetry": 0.78, "isotope": "181Ta", "quadrupole_coupling_size_MHz": 899, "highest_NQR_line_MHz": 180}, "Ta2": {"Vzz_1e21_V_per_m2": -1.83, "asymmetry": 0.86, "isotope": "181Ta", "quadrupole_coupling_size_MHz": 140, "highest_NQR_line_MHz": 27.6}, "Ta3": {"Vzz_1e21_V_per_m2": -17.7, "asymmetry": 0.79, "isotope": "181Ta", "quadrupole_coupling_size_MHz": 1360, "highest_NQR_line_MHz": 272}, "Ta4": {"Vzz_1e21_V_per_m2": -17.9, "asymmetry": 0.36, "isotope": "181Ta", "quadrupole_coupling_size_MHz": 1368, "highest_NQR_line_MHz": 289}, "Ta5": {"Vzz_1e21_V_per_m2": -16.9, "asymmetry": 0.46, "isotope": "181Ta", "quadrupole_coupling_size_MHz": 1297, "highest_NQR_line_MHz": 272}, "Ta6": {"Vzz_1e21_V_per_m2": -7.08, "asymmetry": 0.75, "isotope": "181Ta", "quadrupole_coupling_size_MHz": 543, "highest_NQR_line_MHz": 109}, "S1": {"Vzz_1e21_V_per_m2": 0.94, "asymmetry": 0.76, "Vzz_axis": "at 87° to its shortest bond (to Ta)", "isotope": "33S", "quadrupole_coupling_size_MHz": 1.57, "highest_NQR_line_MHz": 0.857}, "S2": {"Vzz_1e21_V_per_m2": 3.34, "asymmetry": 0.31, "Vzz_axis": "at 51° to its shortest bond (to Ta)", "isotope": "33S", "quadrupole_coupling_size_MHz": 5.6, "highest_NQR_line_MHz": 2.85}, "S3": {"Vzz_1e21_V_per_m2": -3.42, "asymmetry": 0.12, "Vzz_axis": "at 53° to its shortest bond (to Ta)", "isotope": "33S", "quadrupole_coupling_size_MHz": 5.73, "highest_NQR_line_MHz": 2.87}, "S4": {"Vzz_1e21_V_per_m2": 3.36, "asymmetry": 0.24, "Vzz_axis": "at 56° to its shortest bond (to Ta)", "isotope": "33S", "quadrupole_coupling_size_MHz": 5.63, "highest_NQR_line_MHz": 2.84}, "S5": {"Vzz_1e21_V_per_m2": 1.1, "asymmetry": 0.2, "Vzz_axis": "at 86° to its shortest bond (to Ta)", "isotope": "33S", "quadrupole_coupling_size_MHz": 1.85, "highest_NQR_line_MHz": 0.93}, "S6": {"Vzz_1e21_V_per_m2": -3.45, "asymmetry": 0.28, "Vzz_axis": "at 48° to its shortest bond (to Ta)", "isotope": "33S", "quadrupole_coupling_size_MHz": 5.8, "highest_NQR_line_MHz": 2.94}, "S7": {"Vzz_1e21_V_per_m2": -3.35, "asymmetry": 0.31, "Vzz_axis": "at 45° to its shortest bond (to Ta)", "isotope": "33S", "quadrupole_coupling_size_MHz": 5.62, "highest_NQR_line_MHz": 2.85}, "S8": {"Vzz_1e21_V_per_m2": 3.61, "asymmetry": 0.06, "Vzz_axis": "at 54° to its shortest bond (to Ta)", "isotope": "33S", "quadrupole_coupling_size_MHz": 6.06, "highest_NQR_line_MHz": 3.03}, "S9": {"Vzz_1e21_V_per_m2": 0.99, "asymmetry": 0.49, "Vzz_axis": "at 82° to its shortest bond (to Ta)", "isotope": "33S", "quadrupole_coupling_size_MHz": 1.65, "highest_NQR_line_MHz": 0.859}, "S10": {"Vzz_1e21_V_per_m2": -3.2, "asymmetry": 0.17, "Vzz_axis": "at 55° to its shortest bond (to Ta)", "isotope": "33S", "quadrupole_coupling_size_MHz": 5.38, "highest_NQR_line_MHz": 2.7}}}, "ground_state": {"method": "r²SCAN", "program": "dft", "energy_above_hull_meV_per_atom": 0, "magnetic_order": "none"}, "notes_on_the_results": {"notes": ["By Löwdin's projections, S3's p orbital along the axis of Vzz holds 1.57 electrons, and the two across it 1.46 each on average; S6's p orbital along the axis of Vzz holds 1.57 electrons, and the two across it 1.45 each on average; S8's p orbital along the axis of Vzz holds 1.46 electrons, and the two across it 1.53 each on average. These counts move charge from anions to cations, so they compare only between sites with like neighbours, and to about 0.03 electron. So small an imbalance says little about the gradient.", "At Ta1, Ta2, Ta3, Ta4, Ta5 and Ta6, a coarser mesh of k-points may change the gradient by up to a quarter, or by 0.04 × 10²¹ V/m² where it is small.", "Where the asymmetry is near 1, Vzz's sign and axis say little.", "The remaining notes are on the crystal's structure and ground state.", "The ground state's bands, in r²SCAN, touch or overlap only slightly, and that functional can close a real gap."]}, "run_times": {"this_property": ["r²SCAN single point with electric field gradients, 2 runs (16 atoms): 27 s (378 k-points) and 41 s (693 k-points) on 16 vCPUs (AMD EPYC).", "r²SCAN single point (16 atoms, 378 k-points): 38 s on 16 vCPUs (AMD EPYC).", "Together these used 28 vCPU-minutes."]}}